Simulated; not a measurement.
{"formula": "Na4AgVCl8", "space_group": "Cmmm", "property": "relaxed structure and formation energy", "method": {"name": "r²SCAN+U+rVV10 (U = 1 eV on V)", "program": "dft", "known_error": "On oxides and halides with a U in our tests, it missed measured formation enthalpies by 0.03 eV per atom and volumes by 2% on average. Its competing phases and elements may have used any of our builds. Put on one zero, their energies agreed within 0.13 meV per atom in nine of ten, but about one magnetic run in fifty ended in another state."}, "notes": ["A learned potential took the relaxation's first steps, and DFT finished it. No distortion of lower symmetry was looked for, except any that an order of spins or orbitals brings, so the crystal may be unstable against one.", "The hull is built from a list of measured and predicted phases of these elements, in the same method. Most of those were relaxed by a learned potential and then loosely by DFT, which in a few left the potential's cell as it was.", "The energies of the metals with a U, and of O₂, F₂ and Cl₂, each have a shift that is fitted to measured formation enthalpies.", "A label such as Cl1 counts that element's sites, in the structure's order.", "The formation energy is relative to bcc Na, fcc Ag, V's fitted energy and Cl₂'s fitted energy.", "Our list of phases has no other structure of this formula, so none was compared.", "Its gap is called direct or indirect in the zone of the magnetic cell, which is twice as large as the crystal's primitive cell and folds its bands.", "In our tests on five chlorides and bromides, the gap in r²SCAN with a U was up to 1.5 eV too narrow.", "r²SCAN+U+rVV10 can choose the wrong magnetic order, or give one to a crystal that really has none."], "caution": "Some of these results are doubtful; see the notes after them.", "structure": {"cell": {"a": 7.701, "b": 10.896, "c": 7.904}, "sites": [["Na", "8m", 0.25, 0.25, 0.2458], ["Ag", "2a", 0, 0, 0], ["V", "2d", 0, 0, 0.5], ["Cl", "4i", 0, 0.2393, 0], ["Cl", "4j", 0, 0.2255, 0.5], ["Cl", "8o", 0.2212, 0, 0.2885]], "relaxed_in": "r²SCAN+U+rVV10 (U = 1 eV on V)", "before_relaxation": {"source": "a calculated one, made by putting other elements into a structure from the Materials Project or the Crystallography Open Database and relaxing it with the learned potential PET-OMat", "space_group": "Cmmm", "cell": {"a": 7.974, "b": 11.199, "c": 8.069}, "sites": [["Na", "8m", 0.25, 0.25, 0.246], ["Ag", "2a", 0, 0, 0], ["V", "2d", 0, 0, 0.5], ["Cl", "4i", 0, 0.2338, 0], ["Cl", "4j", 0, 0.2192, 0.5], ["Cl", "8o", 0.2141, 0, 0.292]]}}, "values": {"formation_energy_eV_per_atom": -1.703, "energy_above_hull_meV_per_atom": 8, "band_gap_eV": 1.03, "gap_is_direct": false, "least_direct_gap_eV": 1.05, "density_g_per_cm3": 2.68, "volume_Å3_per_atom": 23.69, "magnetic_order": "antiferromagnetic", "kind_of_order_is_decided_in_this_method": false, "net_moment_μB_per_formula_unit": 0.0, "dimensions_of_bonding": 3, "is_polar": false, "nearest_neighbours_Å": {"V–Cl": 2.39, "Ag–Cl": 2.61, "Na–Cl": 2.74}, "neighbours": {"Na": "6 Cl (2 at 2.74, 2 at 2.75 and 2 at 2.80 Å) [NaCl₆ octahedron, angles 76 to 101°]", "Ag": "6 Cl (2 at 2.61 and 4 at 2.85 Å) [AgCl₆ octahedron, angles 74 to 106°]", "V": "6 Cl (4 at 2.39 and 2 at 2.46 Å) [VCl₆ octahedron]", "Cl1": "1 Ag at 2.61 Å and 4 Na at 2.74 Å", "Cl2": "1 V at 2.46 Å and 4 Na at 2.80 Å", "Cl3": "1 V at 2.39 Å, 2 Na at 2.75 Å and 1 Ag at 2.85 Å"}, "shortest_distances_of_other_pairs_Å": {"Na–Na": 3.85, "Na–Ag": 3.86, "Na–V": 3.89, "Ag–V": 3.95}, "lowest_mixture_of_other_formulas": [{"formula": "NaCl", "space_group": "Fm-3m", "share_of_atoms": 0.571, "formation_energy_eV_per_atom": -2.091, "structure_is_from": "the Materials Project"}, {"formula": "VCl3", "space_group": "P-1", "share_of_atoms": 0.286, "formation_energy_eV_per_atom": -1.498, "structure_is_from": "the Materials Project"}, {"formula": "AgCl", "space_group": "Fm-3m", "share_of_atoms": 0.143, "formation_energy_eV_per_atom": -0.617, "structure_is_from": "the Materials Project"}], "energy_above_that_mixture_meV_per_atom": 8}, "notes_on_the_results": {"notes": ["The lowest orders that were compared lie within 1 meV per magnetic atom of each other, so in this method the crystal would order only below about 10 K, if at all, unless other pairs of spins couple more strongly.", "Through its 6 Cl, Na shares edges with 4 Na, 2 Ag and 2 V, and corners with 6 Na (Na–Cl–Na 163 to 175°). Through its 6 Cl, Ag shares edges with 8 Na and 2 V. Through its 6 Cl, V shares edges with 8 Na and 2 Ag.", "The magnetic order is undecided, since the lowest states are too close to rank with confidence.", "Occupations of the d shells' natural orbitals, out of 1 for each spin, with U = 1 eV on V: V, majority 0.99 × 2, 0.33, 0.24, 0.18 and minority 0.24, 0.21, 0.09, 0.06 × 2.", "The electrons with a U may settle in several states, and this is the lowest that a search found in this cell."]}, "run_times": {"relaxation_and_ground_state": ["r²SCAN+U+rVV10 single point, 6 runs: from 11 s (28 atoms, 8 k-points, spin-polarised, light settings) to 39 s (14 atoms, 36 k-points, spin-polarised) on 4 vCPUs, summing to 2.6 min.", "r²SCAN+U+rVV10 single point, 7 runs (spin-polarised): from 7 s to 15 s (both of those: 28 atoms, 16 k-points, light settings) on 16 vCPUs, summing to 80 s.", "r²SCAN+U+rVV10 search for the lowest filling of the orbitals, 2 runs (spin-polarised, light settings): 66 s (28 atoms, 4 k-points) and 3.2 min (14 atoms, 8 k-points) on 4 vCPUs (Intel Xeon).", "r²SCAN+U+rVV10 relaxation (14 atoms, 36 k-points, spin-polarised, 6 steps): 8 s on 16 vCPUs (AMD EPYC).", "r²SCAN+U+rVV10 single point with band energies, 2 runs (28 atoms, 64 k-points, spin-polarised): 63 s (bands at 54 k-points) and 80 s (bands at 38 k-points) on 16 vCPUs (Intel Xeon).", "Together these used 89 vCPU-minutes."]}}